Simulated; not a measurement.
{"property": "hyperfine couplings of a paramagnetic defect, as ESR and ENDOR would see them", "host": "bulk hexagonal BN", "formula": "BN", "defect": "Si on a site of B next to a vacancy of B", "symbol": "Si_B–v_B", "charge": -1, "spin_S": "1/2", "method": "Every coupling is calculated by DFT, and not measured, in the plane-wave PAW program VASP 6.6.1 (a patched build), with the tensors as in Szász, Hornos, Marsman and Gali (Phys. Rev. B 88, 075202). Each is under its method's name: the screened hybrid HSE06; DD-PBE0, an unscreened hybrid with a share of 1/ε∞ = 0.262 of exact exchange (with ε∞ from r²SCAN in our DFT code); the meta-GGA r²SCAN; or the GGA PBEsol. With less exact exchange a trapped carrier tends to spread further. The cell has 168 sites, on the measured lattice (Wyckoff, Crystal Structures, volume 1, 1963), with the Γ point alone, a cutoff of 400 eV and the PAW files B, N and Si_GW. The starting structure and the spin came from an earlier search over sites, shapes and spins, in r²SCAN and HSE06 in our DFT code. HSE06 relaxed it at that spin, aiming at forces under 0.05 eV/Å. Each method was then made self-consistent at that one structure and spin, from HSE06's orbitals. The contact term includes VASP's perturbative term for the core's polarisation at B and N, which VASP finds with a GGA's potential in every method. It leaves out the frozen core's polarisation at Si. The calculation is scalar-relativistic, with no spin–orbit coupling, and so has no g shift and no orbital term. It has no vibrations either. Nuclear spins, moments and abundances are from EasySpin's table, after Stone (IAEA INDC(NDS)-0658 and 0650).", "lab_check": "For nuclei other than transition-metal guests' own, the method passed its check against 73 measured couplings of 45 centres: HSE06's median error in a coupling's size was 7%, with 65 within 30%. DD-PBE0's was 7%, r²SCAN's 10% and PBEsol's 19%. HSE06's median error in 16 measured quadrupole couplings' sizes was 8%, and 58 of 71 centres had the point group of their source's model. Signs weren't checked, and many of the measured values were read from abstracts or from others' tables. Another 8 measured centres have no finished calculation.", "known_error": "In tests in HSE06 on a few centres, the largest coupling of the atom with the most spin changed by up to 7% in a cell twice as large (5 centres, in SiC, AlN, Si₃N₄ and HfO₂), by up to 3% with a higher cutoff and finer grids (9 centres), and by under 1% when relaxed further (10). In the first two of those tests, weaker couplings changed by up to 11% and 6%. All of those were at the Γ point. For five more centres in smaller cells of InGaZnO₄, In₂O₃ and ZnO, three of them at a mean-value point, the higher cutoff and finer grids changed none by over 4%. In narrower gaps the spin reaches further, and the errors are larger: for Se⁺ in Si, in PBEsol, 512 sites on a mesh changed the nearest Si's coupling by about 20%, and a weaker one by over a factor of two. Each PAW file was tested on a few small radicals or free ions, against all-electron X2C in PySCF in the same functional, with the coupling's operator by our own code. Each isotope below has VASP's error in a for the worst test with s-like spin, and for the worst with pure p or d spin, whose a comes from polarisation alone, where there was such a test. Those errors are percentages of the all-electron HSE06 value, and a positive one lies on the side away from zero. With p or d spin, much of r²SCAN's and PBEsol's difference from HSE06 in a is this error in the core's treatment, so b and the atoms' spins compare the functionals more fairly. The field gradients weren't tested in that way. Quadrupole couplings of B, Zn, Ga, Ge and In may be somewhat off. Searching 61 defects again, with three times the random moves, found a lower state at 7 of their 183 stable charges (4%).", "definitions": "Couplings are for H = S·A·I, with the state's whole spin S, and include the sign of the isotope's magnetic moment. The isotropic part a is the contact term. The axial part b is half of the dipolar principal value of largest size, so an axial tensor has a + 2b along its axis and a − b across it. At g = 2, 28.0 MHz splits a line by 1 mT. Vzz is the electric field gradient's principal value of largest size, and η is |Vxx − Vyy|/|Vzz|. In the methods other than HSE06, b and Vzz are from the principal values whose axes lie nearest to HSE06's. An atom's spin is the net spin, in electrons, of all the space that is nearer to it than to any other atom, so a vacancy's is shared among its neighbours. The parts by angular momentum are those within its PAW sphere, which misses much of a diffuse orbital and can take in some of a neighbour's. Places are in Å from the defect's middle. They and the axes are in the Cartesian frame of the primitive cell below. A small v is a vacancy.", "structure_in_HSE06": {"in_words": "One N lies between the sites, with 2 B at 1.42 to 1.58 Å and 1 Si at 1.64 Å. One Si lies 0.90 Å from a 3-fold site of B, with 4 N at 1.64 to 1.92 Å. A 3-fold site of B is empty, 1.95 Å from the N and 2.67 Å from the Si. A 3-fold site of N is empty, 1.14 Å from the N and 1.70 Å from the Si. The two empty sites are 1.45 Å apart. Those two atoms are 1.64 Å apart. A host's atom between the sites, with an empty site beside it, has sometimes just swung aside, with its bonds whole.", "atoms_as_element_x_y_z_spin": ["N 0.51 0.29 -0.60 0.00", "Si -1.00 0.87 -0.40 0.00", "B 1.58 0.92 0.09 0.00", "N -1.05 -2.05 0.48 0.26", "N 1.56 -2.06 0.53 0.62", "B 0.38 0.11 -2.16 0.00", "N -2.35 0.09 0.24 0.00", "N -1.01 2.44 0.25 0.00", "N -1.07 0.89 -2.31 0.00"]}, "spin_on_all_atoms_by_element": {"HSE06": {"B": 0.01, "N": 0.98, "Si": 0.0}, "DD-PBE0": {"B": 0.01, "N": 0.99, "Si": 0.0}, "r²SCAN": {"B": 0.01, "N": 0.99, "Si": 0.0}, "PBEsol": {"B": 0.04, "N": 0.96, "Si": 0.0}}, "isotopes": {"²⁹Si": {"I": "1/2", "γ/2π_MHz/T": -8.465, "natural_abundance_percent": 4.6832, "tests_on_radicals": {"with s-like spin": {"all_electron_a_in_HSE06_MHz": -416, "VASP's_error_percent": {"HSE06": 1, "r²SCAN": -5, "PBEsol": 2}}, "with pure p spin": {"all_electron_a_in_HSE06_MHz": -145, "VASP's_error_percent": {"HSE06": 3, "r²SCAN": -15, "PBEsol": 8}}, "VASP's_error_in_b_in_HSE06_percent": -1}}, "¹⁴N": {"I": "1", "γ/2π_MHz/T": 3.078, "Q_barn": 0.02044, "natural_abundance_percent": 99.632, "tests_on_radicals": {"with s-like spin": {"all_electron_a_in_HSE06_MHz": 127, "VASP's_error_percent": {"HSE06": 2, "r²SCAN": 13, "PBEsol": 5}}, "with pure p spin": {"all_electron_a_in_HSE06_MHz": 26.2, "VASP's_error_percent": {"HSE06": 6, "r²SCAN": 67, "PBEsol": 22}}, "VASP's_error_in_b_in_HSE06_percent": 3}}, "¹¹B": {"I": "3/2", "γ/2π_MHz/T": 13.663, "Q_barn": 0.04059, "natural_abundance_percent": 80.1, "tests_on_radicals": {"with s-like spin": {"all_electron_a_in_HSE06_MHz": 375, "VASP's_error_percent": {"HSE06": 1, "r²SCAN": 2, "PBEsol": 4}}, "with pure p spin": {"all_electron_a_in_HSE06_MHz": -22.0, "VASP's_error_percent": {"HSE06": 99, "r²SCAN": -81, "PBEsol": 5}}, "VASP's_error_in_b_in_HSE06_percent": 2}}}, "about_the_shells": "No symmetry was imposed on the runs. The approximate point group has those of the crystal's operations that keep the nearby atoms within 0.07 Å (0.2 Å in a flexible network, if its bonds match), and the main spins and their couplings within 15%, in HSE06 or on a mesh if one was run. Spins and tensors are averaged over it, since the supercell and its k-point often have less symmetry than the defect. Where they split like nuclei by more than that, the group found is too low. A shell is the nuclei of one element that lie about as far from the defect's middle and whose principal values match within about 5% of the largest, by symmetry or by chance. Its values are their mean, and its place, neighbours and axis are those of one of them. Only the defect's own atoms, those with the most spin and the most strongly coupled are given, and none that lies nearly as close to the defect's image in the next cell. The values are for one frozen structure, whose spin can be gathered on fewer atoms than ESR finds. A real centre that hops or tunnels between like distortions shows their average, and one on another of the host's sites may differ.", "approximate_point_group": "C1", "shells": [{"nucleus": "²⁹Si", "count": 1, "role": "the defect's own", "place_Å": "-1.00 0.87 -0.40", "from_the_nearest_atom_with_the_most_spin_Å": 4.01, "neighbours": "4 N at 1.64 to 1.92 Å", "spin_on_each_atom": {"HSE06": 0.002, "DD-PBE0": 0.002, "r²SCAN": 0.002, "PBEsol": 0.003}, "spin_in_its_sphere_in_HSE06": {"p": 0.001, "d": 0.001}, "isotropic_a_MHz": {"HSE06": 0.52, "DD-PBE0": 0.52, "r²SCAN": 0.37, "PBEsol": 0.42}, "axial_b_MHz": {"HSE06": 0.31, "DD-PBE0": 0.31, "r²SCAN": 0.34, "PBEsol": 0.38}, "principal_values_in_HSE06_MHz": [1.15, 0.24, 0.17], "axis_of_b_in_HSE06": "0.17 0.34 0.93"}, {"nucleus": "¹⁴N", "count": 1, "role": "the defect's own", "place_Å": "0.51 0.29 -0.60", "from_the_nearest_atom_with_the_most_spin_Å": 2.81, "neighbours": "2 B at 1.42 to 1.58 Å and 1 Si at 1.64 Å", "spin_on_each_atom": {"HSE06": 0.004, "DD-PBE0": 0.004, "r²SCAN": 0.005, "PBEsol": 0.006}, "spin_in_its_sphere_in_HSE06": {"p": 0.003}, "isotropic_a_MHz": {"HSE06": -0.6, "DD-PBE0": -0.59, "r²SCAN": -0.39, "PBEsol": -0.47}, "core's_part_of_a_in_HSE06_MHz": -0.26, "axial_b_MHz": {"HSE06": 0.49, "DD-PBE0": 0.49, "r²SCAN": 0.49, "PBEsol": 0.43}, "principal_values_in_HSE06_MHz": [-1.13, -1.03, 0.38], "axis_of_b_in_HSE06": "-0.49 0.83 -0.28", "quadrupole_coupling_eQVzz/h_MHz": {"HSE06": -2.48, "DD-PBE0": -2.49, "r²SCAN": -2.46, "PBEsol": -2.31}, "η_in_HSE06": 0.4}, {"nucleus": "¹⁴N", "count": 1, "role": "the one with the most spin in HSE06", "place_Å": "1.56 -2.06 0.53", "neighbours": "2 B at 1.40 Å", "spin_on_each_atom": {"HSE06": 0.623, "DD-PBE0": 0.632, "r²SCAN": 0.591, "PBEsol": 0.524}, "spin_in_its_sphere_in_HSE06": {"s": 0.044, "p": 0.435}, "isotropic_a_MHz": {"HSE06": 104, "DD-PBE0": 105, "r²SCAN": 110, "PBEsol": 81.1}, "core's_part_of_a_in_HSE06_MHz": -30.3, "axial_b_MHz": {"HSE06": 30.6, "DD-PBE0": 31.0, "r²SCAN": 29.6, "PBEsol": 25.4}, "principal_values_in_HSE06_MHz": [165, 75.6, 71.6], "axis_of_b_in_HSE06": "0.88 -0.47 0.06", "quadrupole_coupling_eQVzz/h_MHz": {"HSE06": 2.33, "DD-PBE0": 2.41, "r²SCAN": 1.99, "PBEsol": 1.32}, "η_in_HSE06": 0.05}, {"nucleus": "¹⁴N", "count": 1, "place_Å": "-1.05 -2.05 0.48", "from_the_nearest_atom_with_the_most_spin_Å": 2.61, "neighbours": "2 B at 1.39 Å", "spin_on_each_atom": {"HSE06": 0.26, "DD-PBE0": 0.253, "r²SCAN": 0.282, "PBEsol": 0.316}, "spin_in_its_sphere_in_HSE06": {"s": 0.027, "p": 0.185}, "isotropic_a_MHz": {"HSE06": 71.0, "DD-PBE0": 70.3, "r²SCAN": 76.3, "PBEsol": 71.5}, "core's_part_of_a_in_HSE06_MHz": -12.3, "axial_b_MHz": {"HSE06": 12.9, "DD-PBE0": 12.6, "r²SCAN": 13.9, "PBEsol": 14.9}, "principal_values_in_HSE06_MHz": [96.7, 59.0, 57.2], "axis_of_b_in_HSE06": "0.90 0.44 -0.01", "quadrupole_coupling_eQVzz/h_MHz": {"HSE06": 1.12, "DD-PBE0": 1.15, "r²SCAN": 0.98, "PBEsol": 0.91}, "η_in_HSE06": 0.68}, {"nucleus": "¹¹B", "count": 1, "place_Å": "-2.26 -1.36 0.42", "from_the_nearest_atom_with_the_most_spin_Å": 3.89, "neighbours": "3 N at 1.39 to 1.47 Å", "spin_on_each_atom": {"HSE06": 0.011, "DD-PBE0": 0.011, "r²SCAN": 0.011, "PBEsol": 0.016}, "spin_in_its_sphere_in_HSE06": {"s": 0.003, "p": 0.005}, "isotropic_a_MHz": {"HSE06": 12.3, "DD-PBE0": 12.1, "r²SCAN": 11.2, "PBEsol": 14.9}, "core's_part_of_a_in_HSE06_MHz": -0.34, "axial_b_MHz": {"HSE06": 3.62, "DD-PBE0": 3.55, "r²SCAN": 3.93, "PBEsol": 4.12}, "principal_values_in_HSE06_MHz": [19.5, 9.46, 7.89], "axis_of_b_in_HSE06": "0.78 -0.63 0.02", "quadrupole_coupling_eQVzz/h_MHz": {"HSE06": 3.44, "DD-PBE0": 3.46, "r²SCAN": 3.49, "PBEsol": 3.19}, "η_in_HSE06": 0.54}, {"nucleus": "¹¹B", "count": 1, "place_Å": "1.47 -3.45 0.52", "from_the_nearest_atom_with_the_most_spin_Å": 1.4, "neighbours": "3 N at 1.40 to 1.47 Å", "spin_on_each_atom": {"HSE06": -0.003, "DD-PBE0": -0.003, "r²SCAN": -0.005, "PBEsol": 0.002}, "spin_in_its_sphere_in_HSE06": {"s": -0.002, "p": -0.008}, "isotropic_a_MHz": {"HSE06": -8.73, "DD-PBE0": -8.92, "r²SCAN": -12.7, "PBEsol": -4.1}, "core's_part_of_a_in_HSE06_MHz": 1.82, "axial_b_MHz": {"HSE06": 4.84, "DD-PBE0": 4.91, "r²SCAN": 4.54, "PBEsol": 4.03}, "principal_values_in_HSE06_MHz": [-15.5, -11.6, 0.95], "axis_of_b_in_HSE06": "0.16 0.99 0.04", "quadrupole_coupling_eQVzz/h_MHz": {"HSE06": 3.55, "DD-PBE0": 3.57, "r²SCAN": 3.59, "PBEsol": 3.28}, "η_in_HSE06": 0.32}, {"nucleus": "¹⁴N", "count": 1, "place_Å": "4.00 -2.01 0.49", "from_the_nearest_atom_with_the_most_spin_Å": 2.44, "neighbours": "3 B at 1.44 to 1.47 Å", "spin_on_each_atom": {"HSE06": 0.029, "DD-PBE0": 0.029, "r²SCAN": 0.031, "PBEsol": 0.029}, "spin_in_its_sphere_in_HSE06": {"s": 0.004, "p": 0.022}, "isotropic_a_MHz": {"HSE06": 11.1, "DD-PBE0": 11.2, "r²SCAN": 11.8, "PBEsol": 9.9}, "core's_part_of_a_in_HSE06_MHz": -1.54, "axial_b_MHz": {"HSE06": 1.86, "DD-PBE0": 1.87, "r²SCAN": 1.95, "PBEsol": 1.79}, "principal_values_in_HSE06_MHz": [14.8, 9.27, 9.24], "axis_of_b_in_HSE06": "0.97 -0.22 -0.06", "quadrupole_coupling_eQVzz/h_MHz": {"HSE06": -0.17, "DD-PBE0": -0.19, "r²SCAN": -0.1, "PBEsol": 0.1}, "η_in_HSE06": 0.71}, {"nucleus": "¹⁴N", "count": 1, "place_Å": "2.75 -4.18 0.51", "from_the_nearest_atom_with_the_most_spin_Å": 2.43, "neighbours": "3 B at 1.43 to 1.47 Å", "spin_on_each_atom": {"HSE06": 0.028, "DD-PBE0": 0.028, "r²SCAN": 0.029, "PBEsol": 0.028}, "spin_in_its_sphere_in_HSE06": {"s": 0.004, "p": 0.021}, "isotropic_a_MHz": {"HSE06": 10.7, "DD-PBE0": 10.8, "r²SCAN": 11.3, "PBEsol": 9.71}, "core's_part_of_a_in_HSE06_MHz": -1.49, "axial_b_MHz": {"HSE06": 1.77, "DD-PBE0": 1.78, "r²SCAN": 1.86, "PBEsol": 1.73}, "principal_values_in_HSE06_MHz": [14.2, 8.92, 8.88], "axis_of_b_in_HSE06": "0.71 -0.70 -0.05", "quadrupole_coupling_eQVzz/h_MHz": {"HSE06": 0.12, "DD-PBE0": 0.13, "r²SCAN": 0.09, "PBEsol": 0.0}, "η_in_HSE06": 0.88}], "agreement_between_methods": {"about": "Each is against HSE06. The overlap is 1 − Σ|s − s′|/Σ(|s| + |s′|) over all atoms, and is 1 where their spins are the same. The counts and the mean are over the shells above that have a principal value of 5 MHz or more in HSE06, and the mean is of the changes' sizes, in the principal value whose axis lies nearest to that of HSE06's largest. DD-PBE0 has nearly HSE06's share of exact exchange in this host, so their agreement is little test.", "DD-PBE0": {"overlap_of_the_atoms'_spins": 0.99, "shells_with_the_same_sign_of_a": "6 of 6", "same_strongest_shell": true, "mean_change_in_the_largest_principal_value_percent": 1}, "r²SCAN": {"overlap_of_the_atoms'_spins": 0.96, "shells_with_the_same_sign_of_a": "6 of 6", "same_strongest_shell": true, "mean_change_in_the_largest_principal_value_percent": 8}, "PBEsol": {"overlap_of_the_atoms'_spins": 0.9, "shells_with_the_same_sign_of_a": "6 of 6", "same_strongest_shell": true, "mean_change_in_the_largest_principal_value_percent": 16}}, "host_crystal": {"space_group": "P6_3/mmc", "primitive_cell_Å": ["2.5040 0.0000 0.0000", "-1.2520 2.1685 0.0000", "0.0000 0.0000 6.6610"], "supercell_matrix": [[-2, 3, -1], [-2, 3, 1], [5, 3, -1]], "nearest_image_Å": 12.8}, "run_times": ["a rough start in PBEsol or PBEsol+U, an HSE06 relaxation, and the couplings in HSE06 and then in the three other methods, in VASP (167 atoms): 1,894 s on 16 vCPUs (AMD EPYC)."]}